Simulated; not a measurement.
{"property": "energy of a planar fault", "host": "AlN", "host_structure": "wurtzite", "fault": "I1 stacking fault on (0 0 0 1)", "condition": "2×10²⁰ free electrons per cm³", "series": ["The I1 stacking fault on (0 0 0 1) in wurtzite AlN, by free carriers"], "definition": "The energy is the excess over the perfect crystal, for each unit of the fault's area. The carriers have a uniform background of opposite charge in place of dopants, in the neutral crystal's lattice. The smearing weakens their binding, and a deep level can draw only on the carriers of this short cell.", "method": "r²SCAN, with plane waves and PAW, in a periodic cell of 38 atoms with no vacuum, and one fault in its 47 Å. The stacking defines the structure, so none was searched for. The atoms and the cell relaxed along the normal, keeping the threefold symmetry. The plane waves faded out smoothly about a cutoff of 510 eV, with Gaussian smearing of 0.1 eV, and energies are taken to zero width. It was relaxed on 16×16×1 (generalised) k-points, and its energy is on 33×33×3 (generalised). The DFT code's search for lower electronic states ran on each final structure, on the coarser mesh, and included magnetic ones. HSE06, PBEsol and LDA repeated it as single points on r²SCAN's structures, at 480, 480 and 480 eV. The structures were scaled by 1.002 for PBEsol and 0.994 for LDA, which brings the pure host to that functional's own volume. HSE06 took the coarser mesh, and its energies add r²SCAN's change from that to the finer one. There is no spin–orbit coupling, and no vibration or temperature. Neighbours are listed out to 2.30 Å, or to 1.22 times the nearest one's distance if that is more.", "known_errors": "Against measured intrinsic, I2 and single Shockley faults in 20 semiconductors, the median error was 10% (6 mJ/m²) in r²SCAN, 11% in HSE06, 18% in PBEsol and 29% in LDA. r²SCAN missed by a factor of 1.7 to 4.6 in ZnO, where it was low, and in GaN, InN, BeO, ZnS and ZnSe, where it was high. Other stackings' energies weren't checked. Cells half as long again moved 14 faults' energies by 1.2 mJ/m² (0.5%) on average, and at most by 9 (2.5%). The effect of strain or of carriers hasn't been checked against measurements.", "fault_energy_mJ_per_m2": {"r2SCAN": 93.4, "HSE06": 99.1, "PBEsol": 84.9, "LDA": 70.9}, "agreement": "The methods agree on the sign. They span 28.2, or 32% of their mean size.", "at_the_fault_r2SCAN": {"energy_for_each_cell_of_the_plane_meV": 48.7, "area_of_that_cell_ang2": 8.36, "on_the_coarser_mesh_mJ_per_m2": 93.8, "expansion_along_the_normal_ang": 0.025, "layers_by_cubic_or_hexagonal_stacking": "hhhhhhhhhchhhhhhhhh", "nearest_inequivalent_atoms": [{"element": "N", "height_ang": -4.05, "stacking": "hexagonal", "neighbours_ang": "4 Al at 1.892", "bader_charge_e": -2.5}, {"element": "Al", "height_ang": -3.45, "stacking": "hexagonal", "neighbours_ang": "4 N at 1.892", "bader_charge_e": 2.5}, {"element": "N", "height_ang": -1.56, "stacking": "hexagonal", "neighbours_ang": "4 Al at 1.892", "bader_charge_e": -2.5}, {"element": "Al", "height_ang": -0.96, "stacking": "cubic", "neighbours_ang": "3 N at 1.891, 1 N at 1.909", "bader_charge_e": 2.5}, {"element": "N", "height_ang": 0.95, "stacking": "cubic", "neighbours_ang": "3 Al at 1.892, 1 Al at 1.909", "bader_charge_e": -2.51}, {"element": "Al", "height_ang": 1.55, "stacking": "hexagonal", "neighbours_ang": "3 N at 1.892, 1 N at 1.902", "bader_charge_e": 2.49}, {"element": "N", "height_ang": 3.45, "stacking": "hexagonal", "neighbours_ang": "3 Al at 1.887, 1 Al at 1.902", "bader_charge_e": -2.51}, {"element": "Al", "height_ang": 4.04, "stacking": "hexagonal", "neighbours_ang": "3 N at 1.887, 1 N at 1.902", "bader_charge_e": 2.5}]}, "perfect_crystal_r2SCAN": {"space_group": "P6_3mc (186)", "unstrained_cell_to_which_the_indices_refer": {"a_ang": 3.107, "b_ang": 3.107, "c_ang": 4.979, "alpha": 90.0, "beta": 90.0, "gamma": 120.0}, "bulk_modulus_at_fixed_shape_and_sites_GPa": 211, "unstrained_gap_eV": 4.91, "atoms": [{"element": "N", "neighbours_ang": "3 Al at 1.888, 1 Al at 1.900", "bader_charge_e": -2.5}, {"element": "Al", "neighbours_ang": "3 N at 1.888, 1 N at 1.900", "bader_charge_e": 2.5}]}, "structure_r2SCAN": {"space_group": "R3m (160)", "cell_ang": [[3.107, 0.0, 0.0], [1.554, 2.691, 0.0], [-1.554, 0.897, 47.325]], "atoms_ang": ["Al 0.000 0.000 -0.014", "N 1.554 2.691 1.885", "Al 1.554 0.897 2.475", "N 1.554 0.897 4.374", "Al 1.554 2.691 4.965", "N 1.554 2.691 6.864", "Al 1.554 0.897 7.455", "N 1.554 0.897 9.353", "Al 1.554 2.691 9.945", "N 1.554 2.691 11.842", "Al 1.554 0.897 12.435", "N 1.554 0.897 14.332", "Al 1.554 2.691 14.926", "N 1.554 2.691 16.822", "Al 1.554 0.897 17.418", "N 1.554 0.897 19.312", "Al 1.554 2.691 19.911", "N 1.554 2.691 21.805", "Al 1.554 0.897 22.403", "N 1.554 0.897 24.312", "Al 0.000 1.794 24.912", "N 0.000 1.794 26.813", "Al 1.554 0.897 27.399", "N 1.554 0.897 29.301", "Al 0.000 1.794 29.887", "N 0.000 1.794 31.788", "Al 1.554 0.897 32.376", "N 1.554 0.897 34.277", "Al 0.000 1.794 34.864", "N 0.000 1.794 36.765", "Al 1.554 0.897 37.353", "N 1.554 0.897 39.254", "Al 0.000 1.794 39.843", "N 0.000 1.794 41.743", "Al 1.554 0.897 42.332", "N 1.554 0.897 44.232", "Al 0.000 1.794 44.821", "N 0.000 1.794 46.721"]}, "run_times": ["r²SCAN relaxation of the perfect crystal, in the DFT code (4 atoms): 10 s on 8 vCPUs (AMD EPYC).", "r²SCAN relaxation of a fault, with single points of it and of the perfect crystal, in the DFT code, in which at least one calculation stopped for want of memory (38 atoms): 757 s on 16 vCPUs (Intel Xeon 6975P-C).", "HSE06 single points on r²SCAN's structures, in the DFT code (38 atoms): 1,294 s on 16 vCPUs (Intel Xeon 6975P-C).", "PBEsol search for the perfect crystal's volume, in the DFT code (4 atoms): 4 s on 8 vCPUs (AMD EPYC).", "PBEsol single points on r²SCAN's structures, in the DFT code (38 atoms): 365 s on 16 vCPUs (Intel Xeon 6975P-C).", "LDA search for the perfect crystal's volume, in the DFT code (4 atoms): 4 s on 8 vCPUs (AMD EPYC).", "LDA single points on r²SCAN's structures, in the DFT code (38 atoms): 173 s on 32 vCPUs (AMD EPYC)."]}